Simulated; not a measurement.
{"formula": "CaCrOTe2", "space_group": "C2/m", "property": "surface energy and work function", "of": {"face": "(2 0 -1)", "termination": "half a plane of Cr, with Te at 0.53 Å beneath it as cut"}, "method": {"name": "r²SCAN on a slab", "program": "dft", "known_error": "In our r²SCAN tests on four faces of Fe and Ni, work functions were 0.25 to 1.0 eV too low, and Fe's mean surface energy matched measurement; other magnets' are untested."}, "notes": ["The slab was started in the crystal's magnetic order, and no other was tried at the face.", "The surface stress is rough: in our test on one face of a metal, it went from 0.8 to 1.9 N/m with the mesh and the thickness.", "The moments are sizes, for each element's outermost atoms, however deep those lie. Each is within a sphere whose radius is about 0.4 of its atom's shortest bond, so a change in that bond at the face changes the value by that alone.", "The cut leaves half of one plane on each side, and a face that ends in a whole plane can have very different values.", "The cut breaks 9.6 Ca–Te (3.47 Å), 4.8 Cr–Te (2.83 Å) and 2.4 Cr–O (1.94 Å) bonds per nm², for the two new faces together.", "The slab is bare and stoichiometric. A learned potential (PET-OMat) chose its cut and starting positions, from which r²SCAN relaxed it, with its middle held. A reconstruction may have been missed, and no other thickness was tried.", "The values leave out spin–orbit coupling.", "The remaining notes are on the crystal's structure and ground state.", "r²SCAN can give a metal moments that are too large, or that the real one lacks, and can choose the wrong order."], "caution": "Some of these results are doubtful; see the notes after them.", "structure": {"cell": {"a": 12.191, "b": 3.821, "c": 9.328, "beta": 92.49}, "sites": [["Ca", "4i", 0.2154, 0, 0.3578], ["Cr", "2a", 0, 0, 0], ["Cr", "2d", 0, 0.5, 0.5], ["O", "4i", 0.3457, 0, 0.5421], ["Te", "4i", 0.0564, 0, 0.7147], ["Te", "4i", 0.3499, 0, 0.9348]], "relaxed_in": "r²SCAN", "starting_structure": "a calculated one, made by putting other elements into a structure from the Materials Project or the Crystallography Open Database and relaxing it with the learned potential PET-OMat", "slab": {"atoms": 80, "thickness_A": 10.4, "surface_cell": {"a": 7.64, "b": 21.84, "gamma": 90.0}}}, "values": {"surface_energy_J_per_m2": 0.59, "work_function_eV": 5.03, "tensile_surface_stress_averaged_over_directions_N_per_m": -0.4, "outer_atoms_move_out_from_slab_middle_A": {"Cr": -1.5}, "moment_within_spheres_of_topmost_atoms_μB": {"Cr": 1.69}, "their_moment_within_spheres_in_the_crystal_μB": {"Cr": 2.43}}, "ground_state": {"method": "r²SCAN", "program": "dft", "energy_above_hull_meV_per_atom": 204, "magnetic_order": "antiferromagnetic"}, "notes_on_the_results": {"notes": ["Relaxing moves Cr atoms by up to 1.9 Å, so the values are of a face that has rearranged, and may no longer end as it was cut.", "Another cut of this face gives 0.47 J/m²."]}, "run_times": {"this_property": ["The learned potential PET-OMat, first guess at the structure, which DFT may not use (20 atoms): 11 s on 4 vCPUs (AMD EPYC).", "The learned potential PET-OMat, screening and relaxations of candidate slabs, 5 runs: from 89 s (at most 96 atoms, 1 face) to 3.5 min (at most 96 atoms, 14 faces) on 16 vCPUs, summing to 9.7 min.", "r²SCAN relaxation in a fixed cell, 5 runs (spin-polarised, cell with vacuum): from 1.7 min (20 atoms, 40 k-points, 8 steps) to 21 min (80 atoms, 15 k-points, 13 steps) on 16 vCPUs, summing to 49 min.", "r²SCAN single point, 10 runs (spin-polarised): from 74 s (20 atoms, 540 k-points) to 12 min (80 atoms, 40 k-points, cell with vacuum) on 16 vCPUs (AMD EPYC), summing to 39 min.", "Together these used 26 vCPU-hours.", "These runs were for 5 cuts of its faces together."]}}